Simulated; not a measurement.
{"formula": "BAs", "space_group": "F-43m", "property": "an insulator's gap by GW with its levels iterated, and r²SCAN's screening held", "method": {"name": "evGW₀, starting from the crystal as relaxed in r²SCAN", "program": "VASP 6.6.1; our DFT code", "as_run": ["evGW₀, by VASP on top of our DFT code's G₀W₀, on the structure that r²SCAN relaxed in our DFT code, without spin–orbit coupling or phonons. The levels in G are iterated, while the orbitals and the screening stay r²SCAN's."], "by_quantity": ["band gap, least direct gap: evGW₀"], "in_general": "The quasiparticle levels are put back into the Green's function until they reproduce themselves, while the orbitals and the screening stay r²SCAN's. That suits s and p semiconductors, and fails where r²SCAN's bands are poor. Spin–orbit coupling and phonons are left out. On nine simple solids it missed measured gaps, with phonons' effect removed, by 0.1 eV on average and 0.4 at worst. Our DFT code calculates the first step and VASP the further cycles. Our own scripts extrapolate the first step in plane waves and k-points, add the cycles' change, and interpolate onto denser bands."}, "notes": ["evGW₀, by VASP on top of our DFT code's G₀W₀, on the structure that r²SCAN relaxed in our DFT code, without spin–orbit coupling or phonons. The levels in G are iterated, while the orbitals and the screening stay r²SCAN's.", "Convergence: the first step is our DFT code's, extrapolated in its k-mesh and basis. What the cycles add to it is VASP's, on 64 k-points with the screening cut off at 100 eV. The numerical error is about ±0.08 eV, its largest part from the first step's extrapolations."], "structure": {"cell": {"a": 4.784}, "sites": [["B", "4a", 0, 0, 0], ["As", "4c", 0.25, 0.25, 0.25]], "relaxed_in": "r²SCAN", "starting_structure": "a measured one from the Crystallography Open Database"}, "values": {"band_gap_by_evGW₀_in_eV": 2.12, "least_direct_gap_by_evGW₀_in_eV": 4.37}, "notes_on_the_results": {"notes": ["Band gap by evGW₀: 2.12 eV, indirect, from Γ to a point near k = (0.82, 0, 0). The least direct gap is 4.37 eV, at Γ. Here k is in the reciprocal axes of the conventional cell.", "Between the two edge states r²SCAN gives a gap of 1.38 eV, one step of GW from it gives 2.07 and evGW₀ gives 2.12.", "One step keeps only the share Z of the correction, 0.81 at the top and 0.82 at the bottom, and iterating the levels restores part of the rest."], "on_the_method": {"caveats": ["The numerical error is about ±0.08 eV, its largest part from the first step's extrapolations."], "uncertainty_of_the_calculation": {"band gap": "0.08 eV"}}}, "run_times": {"this_calculation": ["Our DFT code, G₀W₀@r²SCAN quasiparticle energies with their ground state, 6 runs (2 atoms): from 2 s (16 k-points, 71 bands, 100 eV screening cutoff) to 47 s (16 k-points, 923 bands, 600 eV screening cutoff) on 4 vCPUs (Intel Xeon), summing to 2.2 min.", "Our DFT code, r²SCAN single point with band energies (2 atoms, 7×7×7 k-mesh, bands at 34 k-points): 1 s on 4 vCPUs (Intel Xeon)."]}}